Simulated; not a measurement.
{"formula": "Rh5AgZn6", "space_group": "Immm", "property": "orbital make-up of the electronic states", "method": {"name": "r²SCAN, with Löwdin's projections of the states", "program": "our DFT code", "known_error": "In our tests on 61 crystals, our DFT code and VASP agreed within 0.05 eV on a centre and 1 point on a share nine times in ten, but another choice of orbitals often changes a share by 10 to 60% of itself, and typically moves a centre by 0.1 eV, or by 0.3 for an early metal's d and 0.7 for a metal's p."}, "notes": ["Our DFT code projects the states on free atoms' orbitals, made orthogonal by Löwdin's method, and our own script averages over energy, so counts and shares are approximate.", "A shell's centre is the mean energy of the middle 80% of its filled states, over all its element's atoms, and its marks are the means around their 10% and 90% points. Its count includes its share of the bonds, so a formally empty shell has one too.", "In our tests against measurement (in arXiv:1505.05245 and arXiv:2007.11150), r²SCAN put the d states of Zn and Cd 1.6 to 3.2 eV too high.", "Energies are from the Fermi level, and states are counted down to −12 eV, or −17 for Zn 3d. A shell may have gaps between its marks, so its centre is a mean and needn't be a level. Weight in a distant band can pull a mark far out, and the centre too.", "Densities of states are of both spins, and are converged to about 5%, except beside narrow peaks and in dips. Those at the Fermi level are averaged over about 0.1 eV, so beside a steep edge they take in its tail.", "The rest of the states lies in shells that aren't named, such as most elements' outer s, or in no orbital, as between the atoms. Most metals' empty p shells aren't projected on, so their neighbours' counts and shares take in part of that weight."], "structure": {"cell": {"a": 4.235, "b": 6.053, "c": 12.703}, "sites": [["Rh", "2a", 0, 0, 0], ["Rh", "4i", 0, 0, 0.3396], ["Rh", "4j", 0.5, 0, 0.168], ["Ag", "2d", 0.5, 0, 0.5], ["Zn", "4h", 0, 0.2639, 0.5], ["Zn", "8l", 0, 0.2427, 0.171]], "relaxed_in": "r²SCAN", "starting_structure": "a calculated one from the Alexandria database"}, "values": {"filled_shells": {"Rh 4d": {"electrons_per_atom": 8.8, "centre_eV": -1.94, "lower_mark_eV": -4.7, "upper_mark_eV": -0.6}, "Ag 4d": {"electrons_per_atom": 9.8, "centre_eV": -5.23, "lower_mark_eV": -6.9, "upper_mark_eV": -3.5}, "Zn 3d": {"electrons_per_atom": 10.0, "centre_eV": -6.89, "lower_mark_eV": -7.3, "upper_mark_eV": -6.0}}, "states_at_the_fermi_level_per_eV_per_atom": 0.38, "mean_states_per_eV_per_atom_in_ranges_from_the_fermi_level": {"−1.5 to 0 eV": 1.15, "−0.3 to 0 eV": 0.43, "0 to 0.3 eV": 0.33, "0 to 1.5 eV": 0.25}, "shares_at_the_fermi_level_percent": {"Rh 4d": 71, "Zn 3d": 2, "Ag 4d": 1, "the rest": 26}, "states_at_the_fermi_level_per_eV_per_atom_of_its_element": {"Rh 4d": 0.65, "Ag 4d": 0.058, "Zn 3d": 0.015}}, "ground_state": {"method": "r²SCAN", "program": "our DFT code", "energy_above_hull_meV_per_atom": 0, "magnetic_order": "none"}, "notes_on_the_results": {"notes": ["Within 1.5 eV of the Fermi level the density of states, per eV and atom and averaged over about 0.1 eV, is highest (1.58) at −0.65 eV. Within 1.5 eV of the Fermi level it is lowest (0.14) at +0.70 eV."]}, "run_times": {"this_property": ["Our DFT code, r²SCAN single point with density of states (12 atoms, 9×9×9 k-mesh, 16×16×16 k-mesh for the density of states): 61 s on 16 vCPUs (AMD EPYC)."]}}